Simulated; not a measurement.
{"formula": "Ba5Cd2Sb5F", "space_group": "Cmcm", "property": "plasma frequency and Fermi velocity", "method": {"name": "r²SCAN+rVV10", "program": "The DFT code and BoltzTraP2 26.3.1", "known_error": "In our tests on 28 metals, its plasma frequencies missed the measured ones by 13% in the median and were mostly too high, most of all in the magnets Fe and FeSn, at 1.7 and 2.6 times the measured."}, "notes": ["BoltzTraP2 interpolated the bands from 6087 irreducible k-points. The sums over the Fermi surface are at 300 K, without spin–orbit coupling. The plasma frequency is Drude's, unscreened. All electrons are taken to have one mean free path λ, which isn't calculated. Correlations that make electrons heavier are left out."], "caution": "Some of these results are doubtful; see the notes after them.", "structure": {"cell": {"a": 4.941, "b": 23.175, "c": 15.384}, "sites": [["Ba", "4a", 0, 0, 0], ["Ba", "4c", 0, 0.0958, 0.25], ["Ba", "4c", 0, 0.8989, 0.25], ["Ba", "8f", 0, 0.2755, 0.6184], ["Cd", "8f", 0, 0.3666, 0.0897], ["Sb", "4c", 0, 0.2917, 0.25], ["Sb", "8f", 0, 0.149, 0.0088], ["Sb", "8f", 0, 0.4906, 0.1584], ["F", "4c", 0, 0.6499, 0.25]], "relaxed_in": "r²SCAN+rVV10", "starting_structure": "a measured one from the Crystallography Open Database"}, "values": {"plasma_frequency_eV": 0.48, "rms_fermi_velocity_1e5_m_per_s": 2.33, "resistivity_times_mean_free_path_1e-16_ohm_m2": 544, "lowest_plasma_frequency_eV": 0.03, "highest_plasma_frequency_eV": 0.65, "resistivity_times_mean_free_path_along_best_axis_1e-16_ohm_m2": 322, "resistivity_times_mean_free_path_along_worst_axis_1e-16_ohm_m2": null}, "ground_state": {"method": "r²SCAN+rVV10", "program": "dft", "energy_above_hull_meV_per_atom": 0, "magnetic_order": "none"}, "notes_on_the_results": {"notes": ["The plasma frequency is 0.65 eV along c, 0.53 along a and 0.03 along b, with a root mean square of 0.48. On their own k-mesh, these sums have 0.056 states per eV and atom at the Fermi level.", "The resistivity times λ is 322 × 10⁻¹⁶ Ω m² along c, 416 along a and over 100000 along b, with a harmonic mean of 544. A product of over 999 isn't given as a value, since it is only rough, and the k-mesh's noise can make it far too low.", "A plasma frequency under 0.2 eV may be mostly the k-mesh's noise.", "In this method it has few carriers, whose number rests on a slight overlap of the bands, so these figures are only rough.", "The remaining notes are on the crystal's structure and ground state.", "The ground state's bands, in r²SCAN+rVV10, touch or overlap only slightly, and that functional can close a real gap."]}, "run_times": {"this_property": ["r²SCAN+rVV10 single point with band energies, 18 runs (26 atoms, 81 k-points): from 34 s (bands at 26 k-points) to 6.6 min (bands at 1,217 k-points) on 16 vCPUs (AMD EPYC), summing to 67 min.", "BoltzTraP2, band interpolation and Boltzmann transport, 6 runs (26 atoms, 5 bands): from 2 s (26 irreducible k-points) to 26 s (2,255 irreducible k-points) on 4 vCPUs (AMD EPYC), summing to 39 s.", "BoltzTraP2, band interpolation and Boltzmann transport (26 atoms, 5 bands, 6,087 irreducible k-points): 1.7 min on 32 vCPUs (Intel Xeon).", "Together these used 19 vCPU-hours."]}}